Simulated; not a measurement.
{"subject": "Segregation of S to the coincidence interface of Mo(110) with Si-terminated 3C-SiC(111)", "series": ["Guests at the coincidence interface of Mo(110) with Si-terminated 3C-SiC(111), in which the guest changes", "S at the interfaces of Mo (bcc), in which the other material or the faces that meet changes"], "method": "Plane-wave PAW r²SCAN, at a cutoff of 450 eV, with no spin–orbit coupling, zero-point energy or entropy. The periodic cell has 150 sites and one guest for every 0.84 nm² of the interface, 8.2 Å from its images. Its size is fixed, and its second interface, whose atoms are held, is 13.0 Å away across the Mo. The learned potential PET-MAD proposed forms at the interface from 70 starts. r²SCAN relaxed 8 of those forms, mostly the likeliest to be lowest. The perfect crystal, in a cell of 128 sites, was searched likewise. The starts had the guest both on sites and in holes, and an atom that it replaces goes to the perfect crystal. A guest beside a vacancy wasn't tried, and a large one may lie lower there. Nor was it tried on the sites of the SiC or inside that, where it may lie lower. Relaxations ran to 0.015 eV/Å, looser than the program's default, on 5 k-points with a Gaussian smearing of 0.25 eV. Each energy is a single point on 30 k-points, at a smearing of 0.15 eV, with a search for lower electronic states, extrapolated to no smearing. In those the program solves a few k-points and interpolates to the rest, which isn't its default, and the search's trials take a coarser mesh. The other cells' meshes are about as dense. The other methods are such single points on r²SCAN's lowest structures, scaled to their own volume of Mo: PBEsol (390 eV, lengths × 0.9932) and RPBE (390 eV, lengths × 1.008). Neighbours are an element's atoms up to 1.25 times as far as its nearest. A segregation energy is a form's energy less that of the guest's lowest form in the perfect crystal, so a negative one means that the interface binds it. Whether the guest would dissolve or precipitate isn't tested.", "known_errors": "In our tests on 6 cases at interfaces, twice the area moved the lowest segregation energy by 0.04 eV on average (8% of the mean size, and at most 0.11 eV), and the change in the work of separation by 0.07 eV on average (8% of the mean size, and at most 0.18 eV). Harder searches on other potentials found a form over 0.05 eV lower, in the bulk or at the interface, in none of 20 random cases, and on the faces in 4 of 20. None of those tests had a compound wire or SiO2. ", "lab_check": "Too few measurements could be compared to pass or fail our segregation energies at interfaces. Against the only one, a loosely measured enthalpy at Al's interface with Al₂O₃, r²SCAN bound the guest too weakly, by 57% of the measured size.", "clean_interface": {"method": "r²SCAN", "surface_cells_of_wire_and_partner": [6, 5], "angle_between_their_shortest_lattice_vectors_deg": 19.5, "wire_strain_percent": 0, "partner_principal_strains_percent": [2.3, 0.2], "wire_thickness_A": 13.0, "partner_thickness_A": 10.2, "wire_atoms_in_a_full_layer": 12, "wire_atoms_added_at_the_interface": -2, "wires_outer_layers": [{"atoms": 10, "spacing_from_the_partners_first_layer_A": 1.9}], "pairs_across_the_interface": {"Mo-C": {"shortest_A": 2.52, "within_2.76_A": {"pairs_per_nm2": 11.9, "mean_A": 2.53}}, "Mo-Si": {"shortest_A": 2.52, "within_3.18_A": {"pairs_per_nm2": 35.6, "mean_A": 2.62}}}, "work_of_separation_J_m2": 4.15, "parted_face": "The faces keep the interface's own arrangement or number of atoms, so they aren't both perfect.", "work_of_adhesion_against_a_perfect_face_J_m2": 3.71, "work_of_parting_one_layer_within_the_wire_J_m2": 5.89, "found_by": "learned potentials' searches over translations and the number of the wire's atoms, with the lowest forms relaxed in r²SCAN. The orientation and termination were chosen, and the interface was kept sharp."}, "in_the_perfect_crystal": [{"form": "in place of Mo", "r²SCAN": {"site_without_the_guest": {"neighbours": "14 Mo at a mean 2.91 Å", "Voronoi_volume_A3": 15.6}, "guest_to_neighbours_A": {"Mo": [2.56, 2.56, 2.59, 2.6, 2.84, 2.85, 2.88, 2.89, 2.96, 3.16, 3.19]}, "guest_Voronoi_volume_A3": 15.5, "largest_move_of_the_host_A": 0.04, "guest_Bader_charge_e": -1.05}}], "at_the_interface": [{"form": "in place of Mo, 1.4 Å from the plane", "such_places_per_nm2": 2.37, "r²SCAN": {"site_without_the_guest": {"neighbours": "5 Mo at a mean 2.85 Å, 3 Si at a mean 2.63 Å and 1 C at a mean 2.53 Å", "Voronoi_volume_A3": 16.7}, "guest_off_that_site_A": 0.86, "guest_to_neighbours_A": {"Mo": [2.32, 2.36, 2.37, 2.45, 2.75], "Si": [2.85, 2.85, 3.54, 3.55], "C": [3.1, 3.76, 3.81]}, "guest_Voronoi_volume_A3": 16.2, "largest_move_of_the_host_A": 0.16, "guest_Bader_charge_e": -0.98, "segregation_energy_eV": -2.02}}, {"form": "interstitial, 1.4 Å from the plane", "such_places_per_nm2": 2.37, "r²SCAN": {"nearest_site_of_the_clean_cell_A": 1.78, "guest_to_neighbours_A": {"Mo": [2.35, 2.36, 2.37, 2.44, 2.51, 2.57], "Si": [2.96, 3.03, 3.04]}, "guest_Voronoi_volume_A3": 13.8, "largest_move_of_the_host_A": 0.71, "guest_Bader_charge_e": -1.09, "segregation_energy_eV": -1.78}}, {"form": "in place of Mo, 1.4 Å from the plane", "such_places_per_nm2": 2.37, "r²SCAN": {"site_without_the_guest": {"neighbours": "3 Mo at a mean 2.71 Å, 1 C at a mean 2.53 Å and 3 Si at a mean 2.62 Å", "Voronoi_volume_A3": 16.5}, "guest_off_that_site_A": 0.98, "guest_to_neighbours_A": {"Mo": [2.3, 2.35, 2.36, 2.53, 2.73], "Si": [2.78, 2.89], "C": [3.13, 3.73, 3.82]}, "guest_Voronoi_volume_A3": 16.0, "largest_move_of_the_host_A": 0.27, "guest_Bader_charge_e": -1.0, "segregation_energy_eV": -1.77}}, {"form": "in place of Mo, 1.4 Å from the plane (the roomiest site)", "such_places_per_nm2": 2.37, "r²SCAN": {"site_without_the_guest": {"neighbours": "1 C at a mean 2.52 Å, 3 Si at a mean 2.62 Å and 8 Mo at a mean 3.00 Å", "Voronoi_volume_A3": 16.7}, "guest_off_that_site_A": 0.98, "guest_to_neighbours_A": {"Mo": [2.38, 2.43, 2.44, 2.44, 2.5], "Si": [2.79, 2.93], "C": [3.1, 3.73]}, "guest_Voronoi_volume_A3": 16.1, "largest_move_of_the_host_A": 0.16, "guest_Bader_charge_e": -1.0, "segregation_energy_eV": -1.5}}, {"form": "interstitial, 1.5 Å from the plane", "such_places_per_nm2": 2.37, "r²SCAN": {"nearest_site_of_the_clean_cell_A": 1.58, "guest_to_neighbours_A": {"Mo": [2.36, 2.37, 2.37, 2.41, 2.53, 2.84, 2.94], "Si": [2.95, 3.02, 3.13]}, "guest_Voronoi_volume_A3": 14.2, "largest_move_of_the_host_A": 0.85, "guest_Bader_charge_e": -1.07, "segregation_energy_eV": -1.34}}, {"form": "interstitial, 1.2 Å from the plane", "such_places_per_nm2": 2.37, "r²SCAN": {"nearest_site_of_the_clean_cell_A": 1.72, "guest_to_neighbours_A": {"Si": [2.26], "Mo": [2.39, 2.4, 2.4, 2.59, 2.68, 2.68]}, "guest_Voronoi_volume_A3": 14.2, "largest_move_of_the_host_A": 0.7, "guest_Bader_charge_e": -1.36, "segregation_energy_eV": -1.27}}, {"form": "in place of Mo, 3.2 Å from the plane (the tightest site)", "such_places_per_nm2": 2.37, "r²SCAN": {"site_without_the_guest": {"neighbours": "13 Mo at a mean 2.90 Å", "Voronoi_volume_A3": 15.9}, "guest_off_that_site_A": 0.48, "guest_to_neighbours_A": {"Mo": [2.38, 2.42, 2.52, 2.56, 2.68, 2.85, 2.89]}, "guest_Voronoi_volume_A3": 15.2, "largest_move_of_the_host_A": 0.35, "guest_Bader_charge_e": -1.08, "segregation_energy_eV": -0.8}}], "lowest_form": {"segregation_energy_eV": {"r²SCAN": -2.02, "PBEsol": -1.62, "RPBE": -1.78}, "agreement": "The methods agree on the sign. In r²SCAN, PBEsol and RPBE the interface binds the guest. They span 0.40 eV, or 20% of the largest."}, "cohesion": {"method": "The cell is parted between its two materials by 13 Å of vacuum, with a dipole correction, and relaxed. The change in the work of separation is the guest's energy on the faces less that in its lowest form at the interface (Rice and Wang's measure), so a positive one strengthens it and a negative one embrittles it. This is ideal brittle parting, with no plasticity, and it matters only as far as the guest gathers there. r²SCAN relaxed 5 of the potential's forms on the faces. Some places that would also draw an added Mo atom out of the perfect crystal aren't counted for an added guest. The two materials stay joined at the cell's second interface.", "lab_check": "This sort missed its lab check, of the sign of a guest's effect on adhesion. With the guest in the lowest form that counted on either face, r²SCAN (in some cases r²SCAN+rVV10) had the right sign in 12 of 13 cases where it lowers a measured adhesion, and in 6 of 11 where it raises one (3 of 11 before we found values on oxides' faces unsound, and stopped counting them). With the guest kept on the wire's face those were 9 of 13 and 9 of 11. Most of the measurements are loose, and a bare face can be far more reactive than a real one.", "doubts": ["Some of these results are doubtful; see the notes after them."], "with_the_guest_on_the_face_of_the_wire": {"form": "added, 1.7 Å beyond the outermost plane of the face of Mo", "r²SCAN": {"guest_to_neighbours_A": {"Mo": [2.42, 2.44, 2.44]}, "largest_move_of_the_host_A": 0.12, "guest_Bader_charge_e": -0.92, "change_in_work_function_eV": 0.18, "segregation_energy_eV": -4.71}, "change_in_work_of_separation_eV_per_guest": {"r²SCAN": -2.69, "PBEsol": -2.49, "RPBE": -2.62}, "at_this_coverage": {"r²SCAN": {"J_m2": -0.51, "percent_of_the_clean_work": -12.3}}, "agreement": "The methods agree on the sign. In r²SCAN, PBEsol and RPBE it lowers the work of separation of the interface. They span 0.20 eV, or 7% of the largest."}, "with_the_guest_on_the_face_of_the_other_material": {"form": "added, 1.7 Å beyond the outermost plane of the face of SiC", "r²SCAN": {"guest_to_neighbours_A": {"Si": [2.38, 2.4, 2.44], "C": [2.97, 2.97, 2.98]}, "largest_move_of_the_host_A": 0.14, "guest_Bader_charge_e": -1.15, "change_in_work_function_eV": -1.0, "segregation_energy_eV": -3.69}, "change_in_work_of_separation_eV_per_guest": {"r²SCAN": -1.67, "PBEsol": -2.06, "RPBE": -2.02}, "at_this_coverage": {"r²SCAN": {"J_m2": -0.32, "percent_of_the_clean_work": -7.7}}, "agreement": "The methods agree on the sign. In r²SCAN, PBEsol and RPBE it lowers the work of this parting, which isn't the easiest. They span 0.39 eV, or 19% of the largest."}, "notes_on_the_results": {"doubts": ["In r²SCAN, PBEsol and RPBE, on the faces, the cell without the guest is magnetic, and the guest can change its moments."]}}, "structure": {"about": "The lowest form at the interface, relaxed in r²SCAN, in Å, from the guest outwards. The interface is normal to z.", "cell": [[-2.729, 7.718, 0.0], [-10.914, 0.0, 0.0], [0.109, -0.55, 23.147]], "atoms": "S 0.00 0.00 0.00; Mo 2.16 -0.67 0.50; Mo -1.00 1.21 -1.75; Mo 0.05 -1.46 -1.87; Mo -0.68 -2.31 0.46; Mo 1.78 1.13 -1.76; Si 1.33 0.85 2.37; Si -1.46 -0.70 2.35; C -0.48 0.81 2.96; Mo 2.45 2.43 0.49; Si 1.31 -2.27 2.39; Mo -2.69 -1.52 -1.75; Si -1.38 2.33 2.30; Mo -3.44 -0.76 0.50; Mo 2.84 -1.50 -1.78; C -0.50 -2.25 2.96; C 2.24 -0.72 3.00; Mo -3.17 2.43 0.48; Mo 0.92 -0.14 -4.01; Mo 0.97 3.71 -1.70; Mo -3.69 1.12 -1.70; Mo 2.25 -3.69 0.49; Mo -1.83 -0.11 -3.98; C 2.26 2.36 2.99; Mo -1.83 3.70 -1.73; C -3.23 -0.74 3.03; Mo -0.03 2.43 -3.97; Si -1.42 -3.82 2.39; Si 4.06 -0.73 2.38; Si -4.11 0.82 2.40; Mo -0.91 -2.72 -4.03; Si -0.47 0.80 4.86; Mo 4.45 1.20 -1.80; C -3.20 2.36 2.98; Mo -3.23 -3.78 0.48; Mo 1.83 -2.74 -4.00; Mo 5.16 0.69 0.48; Si 4.09 2.34 2.40; Si -4.16 -2.29 2.40; C 2.23 -3.82 2.98; Si -0.47 -2.27 4.87; Mo 2.69 2.44 -3.99; Mo 3.62 -0.13 -4.02; Mo 4.87 -2.35 0.45; Mo -2.76 2.45 -3.99; Si 2.27 -0.74 4.89; Mo 3.63 3.74 -1.75; C 0.46 -0.74 5.48; C -3.21 -3.82 3.01; Si 2.27 2.35 4.88; C 4.99 0.81 3.02; Si -3.20 -0.74 4.90; Mo 5.51 -1.36 -1.75; C 0.45 2.35 5.48; C -2.27 0.81 5.48; Si 4.04 -3.83 2.36; Mo -3.65 -2.71 -4.00; Mo -4.55 -0.13 -4.00; Mo -4.52 3.71 -1.72; C 4.95 -2.29 3.00; Si -3.19 2.35 4.88; C -2.27 -2.29 5.49; Mo -0.02 -1.41 -6.21; Mo -0.93 1.16 -6.20; C 3.18 0.81 5.49; Mo 1.79 1.16 -6.22; Si 2.26 -3.83 4.87; Mo 4.56 -2.72 -4.02; C 0.45 -3.82 5.48; C 3.18 -2.29 5.48; Mo 2.72 -1.42 -6.23; Mo -2.74 -1.42 -6.23; Si -3.20 -3.83 4.90; Si 5.00 0.80 4.90; Mo -5.47 2.44 -4.02; Mo -3.66 1.16 -6.22; Mo 0.90 3.73 -6.23; Si 4.99 -2.29 4.89; Si 0.47 -0.75 7.39; C -5.00 -0.75 5.50; Mo -1.83 3.72 -6.23; Si -2.25 0.80 7.38; Mo 4.53 1.15 -6.21; Si 0.46 2.34 7.39; C -5.00 2.35 5.50; Si -2.26 -2.29 7.39; Si 3.20 0.80 7.39; C -1.35 -0.75 7.96; Mo 3.63 3.73 -6.24; C 1.40 0.80 7.99; Si 0.46 -3.83 7.40; Si 3.19 -2.29 7.38; Mo 5.44 -1.40 -6.21; C 1.40 -2.29 8.00; C -1.36 2.36 8.01; Mo 0.90 -0.12 -8.43; Mo -4.57 3.73 -6.23; Mo -1.86 -0.14 -8.44; Mo 0.00 2.46 -8.47; C 5.91 -3.83 5.50; Mo -0.95 -2.71 -8.48; Si -4.99 -0.75 7.40; C 4.11 -0.75 7.96; C -1.35 -3.84 8.02; C -4.06 0.80 7.99; Mo 1.78 -2.69 -8.44; Mo 3.60 -0.13 -8.44; Mo 2.72 2.45 -8.44; Mo -2.73 2.44 -8.43; Si -4.99 2.34 7.40; C -4.05 -2.30 8.01; C 4.10 2.35 8.02; Mo -4.56 -0.12 -8.43; Mo -3.67 -2.68 -8.44; C 4.11 -3.84 8.01; Si -1.32 -0.75 9.86; Mo 4.50 -2.71 -8.48; Si 1.37 0.78 9.88; Si 5.92 -3.83 7.41; Si 1.39 -2.27 9.93; Si -1.32 2.31 9.94; Mo -5.45 2.46 -8.47; C -0.41 0.77 10.39; C -0.41 -2.28 10.42; Mo -0.10 -1.41 -10.61; Si -4.08 0.78 9.88; Mo -0.87 1.18 -10.62; Si 4.13 -0.75 9.86; Si -1.32 -3.83 9.92; C 2.34 -0.74 10.51; Mo 1.89 1.19 -10.68; Si -4.07 -2.27 9.93; C -3.12 -0.74 10.51; Si 4.14 2.31 9.94; Mo 2.60 -1.39 -10.72; C 2.29 2.33 10.64; Mo -2.85 -1.39 -10.72; Mo 0.87 3.73 -10.61; Mo -3.56 1.19 -10.68; C -3.16 2.33 10.64; Si 4.14 -3.83 9.92; Mo -1.83 3.74 -10.66; C 2.33 -3.83 10.61; C 5.04 0.77 10.39; Mo 4.58 1.18 -10.62; C -3.12 -3.83 10.61; C 5.04 -2.28 10.42; Mo 3.63 3.74 -10.66; Mo 5.35 -1.41 -10.61; Mo -4.59 3.73 -10.61"}, "run_times": ["relaxations with the learned potential PET-MAD, which propose the guest's sites, 3 runs (128 to 150 atoms): 98 to 286 s each on 16 vCPUs (AMD EPYC, Intel Xeon).", "r²SCAN relaxation, 19 runs (128 to 151 atoms): 177 to 1,810 s each on 8 vCPUs (AMD EPYC, Intel Xeon).", "r²SCAN single point, with a search for lower electronic states, in the DFT code, 2 runs (128 to 150 atoms): 340 to 692 s each on 16 vCPUs (AMD EPYC).", "r²SCAN single point, with a search for lower electronic states, in the DFT code, 3 runs (128 to 150 atoms): 34 to 99 s each on one H200.", "PBEsol stresses of the perfect crystal, for its lattice, in the DFT code (1 atoms): 5 s on 16 vCPUs (AMD EPYC).", "PBEsol single point, with a search for lower electronic states, in the DFT code, 5 runs (128 to 151 atoms): 20 to 60 s each on one H100.", "PBEsol single point, with a search for lower electronic states, in the DFT code, 3 runs (128 to 150 atoms): 18 to 75 s each on one H200.", "RPBE stresses of the perfect crystal, for its lattice, in the DFT code (1 atoms): 4 s on 16 vCPUs (AMD EPYC).", "RPBE single point, with a search for lower electronic states, in the DFT code, 5 runs (128 to 151 atoms): 20 to 68 s each on one H100.", "RPBE single point, with a search for lower electronic states, in the DFT code, 3 runs (128 to 150 atoms): 19 to 63 s each on one H200.", "r²SCAN single point, with a search for lower electronic states, in the DFT code, 13 runs (150 to 151 atoms): 33 to 108 s each on one H100.", "r²SCAN relaxation, 2 runs (150 atoms): 17 to 28 s each on one H200.", "r²SCAN relaxation, 9 runs (150 to 151 atoms): 17 to 34 s each on one H100."]}